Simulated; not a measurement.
{"material": "amorphous In₂O₃", "defect": "La in place of In", "method": "These results are calculated by density functional theory, in the hybrid HSE06 unless a key names another functional. The film is modelled by 6 periodic cells, with no surface, which were chosen from 8 for a low energy and a wide gap. First the learned potential PET-MAD-S 1.6 quenched them from the melt at about 60 K/ps, with springs to keep hot anions from pairing. r²SCAN then aged each by keeping whichever of over 100 local disturbances lowered it, and r²SCAN+rVV10 relaxed it to zero stress. Plain r²SCAN then relaxed its atoms once more. Each site is a random In atom of a cell. The film only relaxes about the defect, and isn't melted or annealed with it, so an impurity that was there during growth may be bonded otherwise. Our plane-wave PAW DFT code relaxed each charge at fixed volume and spin, first in r²SCAN (500 eV) from distorted starts and from the neighbouring charges' structures, and then in HSE06 (450 eV) from the best of those, at the k-point (¼, ¼, ¼), with Γ too for the band edges. Spin–orbit coupling and zero-point motion are left out. Charged cells have Kumagai and Oba's correction, and vertical levels that of Gake et al., both in our own code, with the film's dielectric constants from perturbation theory in r²SCAN, at Γ in one to three of its cells.", "known_error": "In our tests, mostly on vacancies, H and main-group guests in oxides and nitrides, a site's thermodynamic level in HSE06 moved by 0.05 eV in VASP at the same structures (root mean square), by 0.2 in a cell four times as large, and by 0.2 with 60% more starts, which moved a mean of six sites by 0.1. Most hardly moved, and a few by 1 eV or more. Those starts moved HSE06's vertical levels by 0.4 eV, and formation energies in both HSE06 and r²SCAN by 0.2, apart from two sites in Si₃N₄. Where we compared them, HSE06's gaps of such cells lay from about 1.5 eV under measured ones (SiO₂ and AlN) to about 1 over (Nb₂O₅), so whether a level near an edge is in a real film's gap isn't settled.", "check_against_measurements": "In HSE06, eleven vertical levels in amorphous oxides were 0.9 eV from measured absorption, photoemission and detrapping energies (root mean square), which misses our bar of 0.6, though an absorption also has the attraction that these leave out. The error in a change was 1.2 eV, against 2.1 for predicting none. HSE06's thermodynamic levels in two silicate glasses failed against redox potentials in melts: under 80% of pairs were in order, and changes were worse than predicting none. A melt compensates each charge and these cells don't, and the errors follow the defect's charge, by about 1 eV for each unit.", "definitions": "A level is the Fermi level at which two relaxed charges are equal in energy, whatever barrier lies between them. A vertical level keeps the atoms of its first charge, and has no attraction between electron and hole. Each method's edges are its own highest filled and lowest empty levels of the same cell with nothing added. They can be tail states, and they and the film's own traps can lie on the miscoordinated atoms that a fast quench leaves. U is the level at which a charge gains an electron less that at which it loses one. It is given only at sites where every carrier is on or beside the defect, and the spin on the La changes in both steps with no bond between anions made or broken, so its mean needn't be the difference of the mean levels. A carrier counts as spread if under about half of it lies in a sphere of 15 atoms' volume. So small a cell can't hold a shallow, hydrogen-like state. A state with no unpaired electron is spin-restricted. Each method has its own state of each charge, which is the lowest that it found, except that one with a spread carrier has to be 0.7 eV lower to count, and one with a carrier trapped elsewhere 0.5 eV. Charges that weren't tried can be lower, as the film itself can trap further carriers. A bond is any contact within 0.45 Å of the covalent radii's sum that no third atom bridges at over 80°. Formation energies have the Fermi level at the method's own valence edge, and exchange atoms with double hcp La and tetragonal In. They leave out what the glass itself gained, where undoing the defect shows a gain. If the La held all the change, its formal valence would be the charge plus 3.", "charges_tried": ["+1", "0", "−1"], "sites": 6, "levels": [{"charges": "+1/0", "above_valence_edge_in_hse06_ev": {"mean": 0.69, "standard_deviation": 0.24, "sites": 6}, "below_conduction_edge_in_hse06_ev": {"mean": 1.43, "standard_deviation": 0.26, "sites": 6}, "above_valence_edge_by_site_in_hse06_ev": [0.55, 0.7, 1.14, 0.66, 0.45, 0.66], "above_valence_edge_where_all_carriers_are_on_or_beside_the_defect_in_hse06_ev": {"mean": 0.7, "standard_deviation": 0.27, "sites": 5}, "above_valence_edge_in_r2scan_ev": {"mean": 0.05, "standard_deviation": 0.22, "sites": 6}, "notes_on_hse06": ["At 5 of the 6 sites the spin changes on the atoms beside the La, and hardly on the La itself.", "At 1 of the 6 sites a carrier lies mainly on the film's atoms beyond the defect's first neighbours at charge +1, in a trap that the film has anyway or that the defect made."]}, {"charges": "0/−1", "above_valence_edge_in_hse06_ev": null, "below_conduction_edge_in_hse06_ev": null, "above_valence_edge_by_site_in_hse06_ev": [null, null, null, null, null, null], "notes_on_hse06": ["At all 6 sites there is no value, as a carrier is spread over the cell at charge −1."]}], "vertical_levels": [{"from_charge": "+1", "to_charge": "0", "above_valence_edge_in_hse06_ev": {"mean": 2.1, "standard_deviation": 0.22, "sites": 5}, "below_conduction_edge_in_hse06_ev": {"mean": 0.06, "standard_deviation": 0.24, "sites": 5}, "above_valence_edge_by_site_in_hse06_ev": [1.88, 2.18, 2.41, 2.14, 1.89, null], "notes_on_hse06": ["At 3 of the 6 sites it lies within the conduction band.", "At 1 of the 6 sites there is no value, as a carrier lay away from the defect, the orbital nearest the gap wasn't the defect's, the changed state wasn't found on it, or a calculation failed. The mean leaves such sites out."]}, {"from_charge": "0", "to_charge": "+1", "above_valence_edge_in_hse06_ev": {"mean": 0.12, "sites": 1}, "below_conduction_edge_in_hse06_ev": {"mean": 2.08, "sites": 1}, "above_valence_edge_by_site_in_hse06_ev": [null, null, 0.12, null, null, null], "notes_on_hse06": ["At 5 of the 6 sites there is no value, as a carrier lay away from the defect, the orbital nearest the gap wasn't the defect's, the changed state wasn't found on it, or a calculation failed. The mean leaves such sites out."]}], "states_in_hse06": [{"charge": "+1", "sites_by_where_its_carriers_lie": {"on or beside the defect": 5, "some trapped elsewhere in the film": 1}, "sites_where_it_is_the_lowest_of_the_charges_tried_somewhere_in_the_gap": 6, "sites_by_unpaired_electrons": {"1": 6}, "sites_by_element_with_most_spin": {"O": 6}, "the_guests_spin_and_bonds_are_of": "the 5 of these sites with no carrier elsewhere", "spin_on_the_added_La_where_the_state_has_unpaired_electrons": {"mean": 0.0, "standard_deviation": 0.01, "sites": 5}, "bonds_of_the_added_La": {"O": {"mean_number": 7.2, "mean_length_angstrom": 2.5}}, "formation_energy_in_r2scan_ev": {"mean": -4.29, "standard_deviation": 0.61, "sites": 6}}, {"charge": "0", "sites_where_it_is_the_lowest_of_the_charges_tried_somewhere_in_the_gap": 6, "sites_by_unpaired_electrons": {"0": 6}, "bonds_of_the_added_La": {"O": {"mean_number": 6.8, "mean_length_angstrom": 2.47}}, "formation_energy_in_r2scan_ev": {"mean": -4.24, "standard_deviation": 0.61, "sites": 6}}, {"charge": "−1", "sites_by_where_its_carriers_lie": {"some spread over the cell": 6}, "sites_where_it_is_the_lowest_of_the_charges_tried_somewhere_in_the_gap": 0}], "film": {"cells": 6, "atoms_in_a_cell": {"In": 42, "O": 63}, "atoms_of_all_its_cells_by_number_of_bonds_in_r2scan": {"In": {"4": 3, "5": 90, "6": 153, "7": 6}, "O": {"3": 90, "4": 288}}, "density_in_r2scan_rvv10_g_per_cm3": 7.04, "static_dielectric_constant_in_r2scan": 15.31, "electronic_dielectric_constant_in_r2scan": 4.63, "gap_in_hse06_ev": 2.12, "gap_in_r2scan_ev": 1.12, "cells_found_to_trap_one_hole_stably_with_nothing_added_in_hse06": "6 of 6", "level_of_that_hole_above_valence_edge_in_hse06_ev": {"mean": 0.68, "standard_deviation": 0.09, "sites": 6}, "cells_found_to_trap_one_electron_stably_with_nothing_added_in_hse06": "0 of 6"}, "run_times": ["a batch of r²SCAN relaxations in our DFT code, 84 runs (105 atoms): 16 to 882 s each on 16 vCPUs (AMD EPYC).", "a batch of r²SCAN single points in our DFT code, 6 runs (105 atoms): 11 to 14 s each on 16 vCPUs (AMD EPYC).", "a batch of HSE06 relaxations in our DFT code, 36 runs (105 atoms): 87 to 4,155 s each on 16 vCPUs (AMD EPYC, Intel Xeon).", "a batch of HSE06 single points in our DFT code, 11 runs (105 atoms): 35 to 472 s each on 16 vCPUs (AMD EPYC)."]}